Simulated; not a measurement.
{"formula": "CsSn", "space_group": "I4_1/acd", "property": "band gap under pressure", "method": {"name": "r²SCAN, from cells of slightly less and more volume with the shape and atoms relaxed, at 0 K", "program": "dft", "known_error": "In our tests of r²SCAN on nine mostly stiff crystals without moments, the gap's dE/d ln V was on average 1.0 eV from the measured one and its dE/dP 7 meV per GPa, though a soft crystal's error per GPa can be many times that."}, "notes": ["The slopes leave out spin–orbit coupling, which can change them."], "structure": {"origin_choice": 2, "cell": {"a": 12.257, "c": 20.059}, "sites": [["Cs", "16e", 0.1425, 0, 0.25], ["Cs", "16f", 0.1197, 0.3697, 0.125], ["Sn", "32g", 0.0623, 0.1466, 0.427]], "relaxed_in": "r²SCAN", "starting_structure": "a measured one from the Crystallography Open Database"}, "values": {"gap_slope_with_pressure_meV_per_GPa": -157, "gap_slope_with_log_volume_eV": 1.85, "least_direct_gap_slope_with_log_volume_eV": 1.85, "hydrostatic_bulk_modulus_GPa": 11.8}, "ground_state": {"method": "r²SCAN", "program": "dft", "energy_above_hull_meV_per_atom": 0, "band_gap_eV": 0.96, "band_gap_with_spin_orbit_eV": 0.95, "magnetic_order": "none"}, "notes_on_the_results": {"notes": ["With 2% less and more volume (steps of 0.02 in ln V), and the shape and atoms relaxed, the pressure changes by +0.25 and −0.22 GPa, which is a bulk modulus of 11.8 GPa. Each 1% of volume changes a by 0.35% and c by 0.29%.", "The r²SCAN gap changes by −38 meV when squeezed and by +36 meV when stretched, so dE/d ln V is 1.85 eV and dE/dP is −157.1 meV per GPa.", "The gap stays direct, so the least direct gap has nearly the same slope.", "The remaining notes are on the crystal's structure and ground state.", "At its size, the gap in r²SCAN is typically 20 to 40% too narrow, by our tests, and can be under half the real one."]}, "run_times": {"this_property": ["r²SCAN relaxation in a fixed cell, 5 runs (32 atoms, 3×3×3 k-mesh): from 21 s (1 step) to 61 s (3 steps) on 16 vCPUs (Intel Xeon), summing to 3.2 min.", "r²SCAN single point with band energies, 3 runs (32 atoms, 16 k-points, bands at 10 k-points): 14 to 31 s each on 16 vCPUs (Intel Xeon), summing to 72 s.", "Together these used 71 vCPU-minutes."]}}